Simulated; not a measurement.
{"material": "Zn0.67Mg0.33O with Ga on 8.33% of the cation sites and compensating vacancies on 4.17% of the cation sites, stress-free", "series": ["Zn0.67Mg0.33O with 4 X on cation sites and 2 cation vacancies, in a cell of 48 formula units, stress-free: the element X changes", "Zn0.67Mg0.33O with 2n Ga on cation sites and n cation vacancies, in a cell of 48 formula units, stress-free: the number n changes"], "method": "Plane-wave PAW DFT in our DFT code, with static nuclei, in a neutral periodic cell of 48 formula units, Zn26Mg16Ga4O48. Structures were searched with the learned potential PET-MAD, which also proposed the steps, and relaxed on r²SCAN+rVV10's forces at the k-point (¼, ¼, ¼). Values in r²SCAN, PBEsol and LDA are each relaxed again in that functional, on its own lattice, and HSE06's are single points on the r²SCAN+rVV10 structures. Energies, gaps and charges are taken on four k-points that include Γ, after a search for lower electronic states, which also tries spin in the main method, and in the others if the gap is narrow. A gap is between the last filled and the first empty level there, a defect's included. The smooth cutoff is centred at 570 eV, or 510 eV in HSE06. The cell's size and c/a are free, and it keeps its hexagonal shape. The cations are in one fixed quasi-random arrangement. Coordinations are Hoppe's effective ones, with their weighted bond lengths. The dopants' and vacancies' sites aren't searched again in the reversed state, so it can differ in energy. Uniform reversal is a climbing elastic band on which the columns of atoms along c are held in step. The atoms are otherwise free. A barrier is its top over the starting state. That top wasn't tested for a second unstable direction, so a lower way may lie beside it. The polarisation is half the charge that a reversal moves along c, by Berry phases. Those phases, and the images' and the reversed state's energies, are at (¼, ¼, ¼). The steepest slope is the field along c at which the band's own path would run downhill throughout. Nothing is relaxed in a field, so it only estimates the intrinsic coercive field. Real films switch by nuclei and moving walls, at lower fields. The free path holds no atoms, and its barrier depends on the cell's size. It was searched with PET-MAD, on which its way between the saddles rests. The other methods have only the saddle that is highest in the main one.", "known_errors": ["The checks against measurements give mean differences, for r²SCAN+rVV10 unless another method is named. Our marks were set beforehand. A value's is in brackets, and changes between compositions or stresses have to be within 50% of their size, with 80% going the right way.", "The polarisation, against the remanent one of AlScN, AlBN, AlYN, AlGdN, GaScN and ZnMgO films: 7% off on 15 values (mark 10%); the changes are 37% off; 6 of 6 go the right way. This met our marks.", "The steepest slope of a uniform reversal's energy against its polarisation, in stress-free cells, against alloy films' coercive fields: 4.0 times as large on 9 values (mark 50%). This missed our marks. In clamped AlScN it's 6 times. Films switch by nuclei and moving walls.", "That slope's relative changes, against those of coercive fields: the changes are 39% off; 12 of 14 go the right way. This met our marks.", "Barriers have no measured values. Other dopants weren't checked, nor the effects of vacancies.", "VASP's r²SCAN+rVV10 differs by 1% on 6 barriers (of 228 meV per formula unit on average).", "In undoped crystals, on 24 barriers (of 409 meV per formula unit on average), the differences from the RPA are 3% for r²SCAN+rVV10, 4% for r²SCAN, 8% for PBEsol, 4% for LDA and 2% for HSE06.", "The free path is searched twice, the second time harder, and the lower sound one is kept. ", "Our DFT code warns that the Berry phases' mesh is coarse, but 2×2×4 k-points changed 7 polarisations by 0.2% at most.", "Another quasi-random arrangement of the dopants changed 12 uniform barriers by 4% on average, and 19 meV per formula unit at most."], "starting_state": {"r²SCAN+rVV10": {"a_A": 3.244, "c_A": 5.089, "c_over_a": 1.569, "mean_u": 0.3952, "least_and_most_buckling_of_a_column_A": [-0.1, 0.66], "volume_per_cation_site_A3": 23.19, "by_element": {"Zn": {"coordination": 4.0, "bond_A": 1.967, "bader_charge_e": 1.28}, "Mg": {"coordination": 4.0, "bond_A": 1.961, "bader_charge_e": 1.74}, "Ga": {"coordination": 3.9, "bond_A": 1.864, "bader_charge_e": 1.92}, "O": {"coordination": 3.8, "bond_A": 1.953, "bader_charge_e": -1.43}}}, "gap_eV": {"r²SCAN+rVV10": 1.56, "HSE06": 2.76}}, "uniform_reversal": {"by the layered hexagonal structure": {"motion": "Each buckled layer flattens, and buckles the other way.", "barrier_meV_per_formula_unit": {"r²SCAN+rVV10": 27.9, "r²SCAN": 33.2, "PBEsol": 30.1, "LDA": 27.7, "HSE06": 38.1}, "polarisation_uC_per_cm2": {"r²SCAN+rVV10": 74.4, "r²SCAN": 74.8, "PBEsol": 74.8, "LDA": 76.3}, "steepest_slope_as_a_field_there_and_back_MV_per_cm": {"r²SCAN+rVV10": [5.7, 4.0], "r²SCAN": [7.3, 5.8], "PBEsol": [6.6, 5.5], "LDA": [5.8, 4.7]}, "reversed_state's_energy_meV_per_formula_unit": {"r²SCAN+rVV10": 17.6, "r²SCAN": 16.6, "PBEsol": 13.9, "LDA": 15.3}, "r²SCAN+rVV10": {"anions'_mean_travel_against_the_cations_A": 1.077, "effective_charge_of_an_anion_over_that_travel_e": -2.0, "images": {"charge_switched_uC_per_cm2": [0.0, 5.7, 13.1, 23.4, 37.3, 55.8, 82.3, 104.3, 124.2, 133.0, 140.8, 147.0, 148.8], "energy_meV_per_formula_unit": [0.0, 2.8, 8.9, 14.2, 16.0, 12.7, 11.6, 22.4, 28.0, 26.2, 21.8, 19.1, 17.6], "largest_force_left_eV_per_A": 0.07}}, "top": {"r²SCAN+rVV10": {"a_A": 3.327, "c_A": 4.739, "c_over_a": 1.424, "mean_u": 0.5661, "least_and_most_buckling_of_a_column_A": [-0.55, 0.03], "volume_per_cation_site_A3": 22.72, "by_element": {"Zn": {"coordination": 3.9, "bond_A": 1.973, "bader_charge_e": 1.28}, "Mg": {"coordination": 4.1, "bond_A": 1.978, "bader_charge_e": 1.74}, "Ga": {"coordination": 4.0, "bond_A": 1.885, "bader_charge_e": 1.91}, "O": {"coordination": 3.8, "bond_A": 1.965, "bader_charge_e": -1.44}}}, "gap_eV": {"r²SCAN+rVV10": 1.89, "HSE06": 3.12}}}}, "lowest_free_path_found": {"search": "PET-MAD relaxed 10 paths, towards 1 reversed state. The one that was kept, by its r²SCAN+rVV10 top, began as the route by the layered hexagonal structure, taken as a moving front. It has 3 high summits in PET-MAD, of which r²SCAN+rVV10 refined 1.", "barrier_meV_per_formula_unit": {"r²SCAN+rVV10": 18.4, "r²SCAN": 17.8, "PBEsol": 14.9, "LDA": 16.2, "HSE06": 17.6}, "r²SCAN+rVV10": {"barrier_eV_per_cell": 0.88, "barrier_over_the_lowest_uniform_one": 0.66, "columns_at_the_top": {"under a fifth of the way": 0, "on their way": 0, "over four fifths of the way": 24}}, "top": {"r²SCAN+rVV10": {"a_A": 3.247, "c_A": 5.098, "c_over_a": 1.57, "mean_u": 0.6028, "least_and_most_buckling_of_a_column_A": [-0.69, -0.06], "volume_per_cation_site_A3": 23.28, "by_element": {"Zn": {"coordination": 4.0, "bond_A": 1.968, "bader_charge_e": 1.28}, "Mg": {"coordination": 4.0, "bond_A": 1.963, "bader_charge_e": 1.74}, "Ga": {"coordination": 4.0, "bond_A": 1.875, "bader_charge_e": 1.9}, "O": {"coordination": 3.8, "bond_A": 1.954, "bader_charge_e": -1.43}}}, "gap_eV": {"r²SCAN+rVV10": 1.66, "HSE06": 2.9}}}, "changes": {"from": "ZnO with Mg on 33.3% of the cation sites, stress-free", "the barrier to uniform reversal by the layered hexagonal structure, in meV per formula unit": {"r²SCAN+rVV10": -23.3, "r²SCAN": -26.6, "PBEsol": -29.2, "LDA": -28.7, "HSE06": -31.9, "methods_agree_on_the_sign": "yes"}, "the barrier on the lowest free path found, in meV per formula unit": {"r²SCAN+rVV10": -32.7, "r²SCAN": -42.0, "PBEsol": -44.4, "LDA": -40.1, "HSE06": -52.4, "methods_agree_on_the_sign": "yes"}, "the polarisation that reverses by the layered hexagonal structure, in μC/cm²": {"r²SCAN+rVV10": -8.1, "r²SCAN": -7.4, "PBEsol": -7.8, "LDA": -8.6, "methods_agree_on_the_sign": "yes"}}, "r²SCAN+rVV10_structure_at_the_top_by_the_layered_hexagonal_structure": {"cell_A": [[9.982, 0.0, 0.0], [0.0, 11.526, 0.0], [0.0, 0.0, 9.477]], "fractional_positions": {"Zn": "0.0001 0.9995 0.9533; 0.1660 0.2555 0.9591; 0.9996 0.1656 0.2009; 0.0013 0.9999 0.4570; 0.1681 0.2443 0.4535; 0.9953 0.1708 0.7095; 0.1664 0.9161 0.2040; 0.9963 0.6597 0.6746; 0.1655 0.9165 0.7008; 0.3310 0.1675 0.1947; 0.5031 0.4211 0.2508; 0.4982 0.2488 0.4543; 0.3316 0.4951 0.9510; 0.5082 0.7470 0.9527; 0.4993 0.9144 0.2008; 0.4929 0.7527 0.4539; 0.5041 0.9140 0.7058; 0.8305 0.2565 0.9590; 0.6682 0.1677 0.2054; 0.6657 0.9980 0.4505; 0.8334 0.2457 0.4524; 0.6662 0.1682 0.7053; 0.8368 0.9164 0.2004; 0.8334 0.7545 0.4540; 0.6706 0.6586 0.6731; 0.8327 0.9124 0.7064", "Mg": "0.1650 0.4189 0.2292; 0.0003 0.4996 0.9778; 0.1590 0.7501 0.9481; 0.1704 0.7522 0.4569; 0.3330 0.9970 0.9534; 0.5030 0.2550 0.9601; 0.3346 0.0031 0.4541; 0.3350 0.1695 0.7139; 0.5103 0.4166 0.6958; 0.3341 0.6637 0.1906; 0.3355 0.5040 0.4610; 0.3330 0.6676 0.7151; 0.6691 0.0007 0.9586; 0.8326 0.4197 0.2222; 0.8339 0.7457 0.9549; 0.6642 0.6639 0.2336", "Ga": "0.1576 0.4178 0.6814; 0.0014 0.6642 0.2216; 0.8328 0.4231 0.6697; 0.6682 0.5010 0.9856", "O": "0.0010 0.9998 0.2409; 0.1660 0.2480 0.2409; 0.0010 0.1646 0.4978; 0.1724 0.4116 0.4875; 0.9994 0.0022 0.7398; 0.1641 0.2631 0.7415; 0.9989 0.1686 0.9844; 0.1699 0.4176 0.0054; 0.0006 0.5068 0.2148; 0.1652 0.7452 0.2392; 0.0008 0.6765 0.4684; 0.1698 0.9182 0.4867; 0.9984 0.4913 0.7489; 0.1587 0.7469 0.7366; 0.0003 0.6687 0.0087; 0.1664 0.9150 0.9910; 0.3335 0.0013 0.2385; 0.4976 0.2499 0.2331; 0.3337 0.1652 0.5033; 0.4929 0.4116 0.4914; 0.3334 0.9982 0.7415; 0.5028 0.2524 0.7503; 0.3332 0.1667 0.9783; 0.5056 0.4243 0.9751; 0.3327 0.5040 0.2517; 0.4935 0.7499 0.2370; 0.3320 0.6691 0.5033; 0.4989 0.9191 0.4919; 0.3197 0.4938 0.7318; 0.5083 0.7436 0.7403; 0.3307 0.6664 0.9761; 0.5011 0.9148 0.9870; 0.6678 0.9979 0.2328; 0.8354 0.2484 0.2403; 0.6647 0.1630 0.4910; 0.8336 0.4070 0.4901; 0.6694 0.0011 0.7475; 0.8320 0.2665 0.7442; 0.6680 0.1678 0.9913; 0.8290 0.4189 0.0189; 0.6620 0.4987 0.2038; 0.8409 0.7476 0.2327; 0.6648 0.6775 0.4701; 0.8331 0.9203 0.4923; 0.6857 0.4983 0.7611; 0.8348 0.7422 0.7422; 0.6696 0.6627 0.0079; 0.8346 0.9135 0.9871"}}, "run_times": ["one route's r²SCAN+rVV10 relaxations and elastic bands in our DFT code, with starts and steps from PET-MAD (94 atoms): 826 s on 8 vCPUs (AMD EPYC 9755).", "a search for paths with PET-MAD, and its r²SCAN+rVV10 saddles in our DFT code, 2 runs (94 atoms): 1,581 to 6,054 s each on 16 vCPUs (AMD EPYC 9755, Intel Xeon 6975P-C).", "r²SCAN+rVV10 single points in our DFT code, with a search for lower electronic states and Bader charges (94 atoms): 651 s on 8 vCPUs (AMD EPYC 9755).", "the phases, bands and saddle relaxed again in r²SCAN, in our DFT code, with steps from PET-MAD (94 atoms): 559 s on 8 vCPUs (AMD EPYC 9755).", "r²SCAN single points in our DFT code, with a search for lower electronic states (94 atoms): 147 s on 8 vCPUs (AMD EPYC 9755).", "the phases, bands and saddle relaxed again in PBEsol, in our DFT code, with steps from PET-MAD (94 atoms): 400 s on 8 vCPUs (AMD EPYC 9755).", "PBEsol single points in our DFT code, with a search for lower electronic states (94 atoms): 108 s on 8 vCPUs (AMD EPYC 9755).", "the phases, bands and saddle relaxed again in LDA, in our DFT code, with steps from PET-MAD (94 atoms): 485 s on 8 vCPUs (AMD EPYC 9755).", "LDA single points in our DFT code, with a search for lower electronic states (94 atoms): 132 s on 8 vCPUs (AMD EPYC 9755).", "HSE06 single points in our DFT code, with a search for lower electronic states, 2 runs (94 atoms): 12 to 41 s each on one H100.", "r²SCAN+rVV10 single points in our DFT code, with a search for lower electronic states and Berry phases (94 atoms): 178 s on 8 vCPUs (AMD EPYC 9755).", "r²SCAN single points in our DFT code, with a search for lower electronic states and Berry phases (94 atoms): 231 s on 8 vCPUs (AMD EPYC 9755).", "PBEsol single points in our DFT code, with a search for lower electronic states and Berry phases (94 atoms): 145 s on 8 vCPUs (AMD EPYC 9755).", "LDA single points in our DFT code, with a search for lower electronic states and Berry phases (94 atoms): 148 s on 8 vCPUs (AMD EPYC 9755)."]}